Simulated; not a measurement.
{"material": "amorphous SiO₂/largely crystalline HfO₂ with an oxide layer of Eu", "family": "dipole layers between amorphous silica and largely crystalline hafnia", "design": {"dopant": "Eu", "codopant": null, "share": 50}, "added_cations_1e14_per_cm2": {"Eu": 7.26}, "method": "Learned potentials made this structure. NEP89 quenched the two films, and PET-MAD relaxed them, and then, with every mass set to 25 u, melted the middle of the stack at 5000 K, held it at 3200 K for 4.5 ps, cooled it to 1400 K in 9 ps and then to 100 K, and relaxed it. r²SCAN in VASP at 420 eV (PAW, Γ point, dipole correction) then relaxed it for up to 12 steps, towards 0.12 eV/Å. Atoms tagged 0 stayed where the potentials put them, and those tagged 2 moved as one body. A threshold shift is the vacuum step of a blank, which is the same stack with a layer of HfO₂, less this stack's. The learned potential is poor for open 4f shells, so it melted Y in place of Eu, and only the DFT relaxation tells the two apart. There Eu is trivalent, with its 4f electrons held in the core, so their levels are left out of the gap. Our DFT code has no PAW file of Eu, Gd or Yb with 4f in the core, so VASP calculated these cells. The undoped ones are our DFT code's.", "check_against_measurements": "This method missed its check: for six elements, differences between mean shifts were 0.32 V off, where 0.25 was allowed and predicting no change gives 0.44. That supports a large change's direction, and not its size. The other quantities are unchecked. No measured shift was compared for Eu.", "limits": "There is no silicon channel, gate metal or fixed charge, and the layer was put at the interface by hand. The potentials have no explicit long-range electrostatics. PET-MAD's energies favour large dipoles more than r²SCAN's do, so it probably exaggerates differences between layers. The slab's free faces can set its gap. The melt's height is fixed by an assumed volume for each oxide, which the added thickness mostly repeats.", "note": "This is one small glass. Its step scatters from glass to glass by 0.6 to 1.2 V, depending on the layer, so only the mean of many is a prediction. A state's shares are of its weight inside VASP's PAW spheres, and another division would give other shares.", "zero_of_the_shifts": "The blank only adds HfO₂ to HfO₂, which should shift nothing, yet its vacuum step lies 0.26 ± 0.05 V from that of the stack with no layer, for an unknown cause. So the zero of these shifts is unsure by about that much, and those from the blank were mostly more negative than the measured ones.", "threshold_shift_of_all_cells_V": {"mean": -0.406, "standard_error": 0.071, "cells": 128, "mean_from_the_stack_with_no_layer": -0.141}, "r2SCAN": {"vacuum_step_hafnia_less_silica_eV": -1.201, "slab_gap_eV": 3.41, "highest_filled_state_shares": {"O": 0.86, "Si": 0.0, "Hf": 0.02, "Eu": 0.11}, "lowest_empty_state_shares": {"O": 0.12, "Si": 0.0, "Hf": 0.87, "Eu": 0.0}, "threshold_shift_V": 0.747, "largest_force_left_eV_per_angstrom": 0.292, "dopants": {"Eu": {"effective_coordination_number": 5.15, "oxygen_bond_angstrom": 2.307, "share_of_its_oxygens_on_Si": 0.36, "share_of_its_oxygens_on_Hf": 0.67}}, "Si_O_Si_bridges": 42, "oxygens_on_one_Si": 12, "O_O_bonds": 0}, "structure_from_the_learned_potentials": {"cell_angstrom": [10.5, 10.5, 30.0], "elements": "O O Si Si Si O O O Si O O Si O O Si O Si O Si Si O O O O O Si O Si O O O O Si O Si Si O O Si O O O O Si O O O O O O Si O O Si O O O O O O Si O Si O Si Si O O O Si Si O O O O O O O Hf O O Hf O Hf O Hf Hf O Hf O Hf Hf O O Hf O O O Hf O O O O O O Hf O O Hf O O Hf O O Hf O Hf O Hf O Hf Hf Hf O Hf O Hf O O O Hf O O O O O O O O O Hf O O Hf Eu O Eu Eu O O O O O Eu Eu O O Eu Eu O O O Eu O", "tags": "11100011100110011011101000011110000000100010011110101111001111101011100022111121112122111221121122212221122111211111211112212211121212112211111211111111111111111111", "positions_angstrom": [[3.702, 9.619, 10.238], [9.277, 0.537, 11.18], [1.244, 6.755, 11.362], [5.177, 0.056, 7.164], [10.236, 8.836, 7.55], [8.065, 0.122, 8.863], [9.601, 0.175, 15.147], [1.382, 10.356, 10.651], [6.378, 8.631, 12.696], [1.141, 4.42, 7.943], [4.697, 5.555, 5.983], [8.587, 4.52, 12.48], [7.663, 9.198, 13.576], [2.021, 5.082, 5.579], [1.091, 3.98, 6.377], [2.376, 7.891, 11.533], [5.905, 5.705, 12.384], [6.965, 6.523, 7.127], [9.004, 9.94, 9.991], [4.831, 4.669, 9.803], [1.159, 6.27, 9.804], [5.476, 10.496, 8.727], [8.175, 6.942, 9.468], [4.266, 1.364, 6.765], [8.49, 2.088, 7.134], [3.159, 6.142, 6.109], [2.283, 10.496, 5.793], [5.192, 10.196, 10.305], [9.272, 4.933, 13.905], [0.477, 2.201, 10.174], [5.358, 5.797, 10.846], [9.384, 10.019, 6.754], [2.674, 8.983, 6.307], [4.204, 9.258, 6.884], [2.622, 1.268, 6.777], [8.585, 3.684, 6.79], [8.774, 4.814, 7.971], [2.877, 6.382, 7.696], [1.781, 1.25, 9.885], [6.706, 0.15, 6.558], [2.934, 7.616, 5.425], [1.292, 8.655, 7.139], [1.364, 5.612, 12.458], [8.154, 0.487, 7.285], [1.854, 2.555, 6.199], [8.42, 8.8, 11.005], [3.227, 4.73, 9.617], [4.777, 5.659, 13.512], [5.206, 3.323, 10.569], [9.471, 7.399, 7.357], [9.242, 1.534, 15.896], [7.084, 4.106, 6.2], [8.86, 5.673, 11.412], [10.106, 1.928, 11.532], [5.997, 9.113, 11.2], [3.018, 1.95, 10.59], [10.009, 3.853, 5.944], [5.543, 4.683, 8.347], [2.765, 10.148, 12.814], [10.343, 7.614, 11.504], [8.857, 7.2, 10.904], [5.188, 8.67, 13.824], [2.574, 9.492, 11.376], [2.164, 1.002, 8.337], [4.369, 2.249, 11.44], [2.068, 5.464, 8.76], [9.091, 3.136, 11.833], [5.344, 0.969, 11.273], [6.837, 7.061, 12.47], [8.352, 6.4, 7.989], [6.032, 5.204, 6.873], [10.206, 9.215, 9.13], [9.4, 3.295, 22.93], [1.894, 10.156, 22.311], [9.374, 7.09, 19.338], [7.479, 3.922, 17.436], [0.789, 8.221, 14.128], [5.924, 0.276, 16.142], [3.337, 8.556, 22.76], [6.674, 6.215, 15.608], [7.664, 4.338, 20.985], [7.751, 8.262, 19.435], [9.979, 8.639, 24.575], [5.903, 3.593, 21.622], [1.925, 1.561, 24.236], [3.106, 1.519, 22.573], [8.089, 4.7, 15.644], [4.954, 5.568, 21.716], [4.754, 5.435, 15.512], [4.154, 3.338, 22.726], [8.712, 1.376, 22.726], [0.424, 10.292, 20.631], [2.978, 6.642, 15.466], [6.836, 4.712, 23.471], [5.904, 10.384, 21.721], [2.194, 1.662, 20.702], [9.791, 6.989, 22.689], [7.238, 7.702, 24.501], [5.962, 6.576, 23.55], [4.55, 8.517, 16.85], [9.905, 10.131, 22.435], [1.53, 3.511, 22.437], [2.006, 8.607, 24.39], [8.708, 9.877, 20.279], [5.974, 9.58, 19.887], [0.652, 6.882, 24.15], [1.748, 6.771, 22.451], [5.355, 3.558, 15.663], [4.753, 5.856, 19.603], [2.402, 4.962, 20.63], [1.918, 4.986, 24.459], [3.829, 2.113, 19.325], [9.992, 1.78, 21.088], [7.213, 8.933, 17.681], [5.294, 10.034, 17.964], [2.161, 3.054, 18.528], [8.745, 5.199, 22.691], [3.953, 2.628, 12.921], [0.928, 3.357, 20.407], [10.035, 3.427, 18.844], [1.018, 6.554, 20.146], [3.049, 5.132, 22.751], [0.537, 3.344, 24.131], [1.836, 4.086, 15.427], [8.408, 8.499, 23.096], [9.921, 1.379, 24.418], [2.889, 7.262, 17.481], [10.25, 5.071, 20.893], [0.115, 0.538, 18.837], [7.405, 10.292, 23.094], [0.879, 4.013, 17.177], [9.941, 5.17, 24.471], [3.336, 7.286, 19.522], [5.422, 8.347, 22.313], [7.511, 6.97, 22.059], [4.336, 5.674, 17.574], [3.967, 6.722, 23.811], [4.333, 10.48, 22.998], [7.094, 1.791, 21.557], [4.702, 1.472, 21.054], [6.463, 2.196, 16.584], [6.59, 6.548, 19.314], [1.788, 8.745, 16.832], [0.713, 10.229, 24.024], [6.631, 8.668, 15.55], [8.171, 2.616, 15.189], [8.666, 1.497, 19.296], [0.893, 6.029, 14.478], [1.074, 8.517, 20.275], [4.986, 3.805, 19.799], [6.973, 4.493, 12.735], [2.616, 0.576, 15.377], [5.693, 1.636, 18.374], [2.218, 2.154, 14.042], [8.491, 5.099, 19.144], [9.799, 5.201, 16.476], [1.361, 5.904, 18.183], [1.527, 0.31, 17.193], [9.918, 9.675, 13.271], [0.165, 2.203, 16.345], [3.444, 0.329, 18.422], [8.302, 1.23, 17.205], [2.935, 8.978, 14.657], [0.403, 1.521, 12.876]]}, "structure_after_r2SCAN": {"cell_angstrom": [10.5, 10.5, 30.0], "elements": "O O Si Si Si O O O Si O O Si O O Si O Si O Si Si O O O O O Si O Si O O O O Si O Si Si O O Si O O O O Si O O O O O O Si O O Si O O O O O O Si O Si O Si Si O O O Si Si O O O O O O O Hf O O Hf O Hf O Hf Hf O Hf O Hf Hf O O Hf O O O Hf O O O O O O Hf O O Hf O O Hf O O Hf O Hf O Hf O Hf Hf Hf O Hf O Hf O O O Hf O O O O O O O O O Hf O O Hf Eu O Eu Eu O O O O O Eu Eu O O Eu Eu O O O Eu O", "tags": "11100011100110011011101000011110000000100010011110101111001111101011100022111121112122111221121122212221122111211111211112212211121212112211111211111111111111111111", "positions_angstrom": [[3.708, 9.506, 10.197], [9.316, 0.474, 11.143], [1.124, 6.688, 11.345], [5.177, 0.056, 7.164], [10.236, 8.836, 7.55], [8.065, 0.122, 8.863], [9.68, 0.041, 15.096], [1.391, 10.34, 10.618], [6.537, 8.595, 12.558], [1.141, 4.42, 7.943], [4.697, 5.555, 5.983], [8.625, 4.406, 12.38], [7.795, 9.132, 13.469], [2.021, 5.082, 5.579], [1.091, 3.98, 6.377], [2.204, 7.888, 11.503], [6.015, 5.656, 12.317], [6.965, 6.523, 7.127], [8.985, 9.888, 9.972], [4.826, 4.621, 9.781], [1.117, 6.274, 9.769], [5.476, 10.496, 8.727], [8.077, 6.931, 9.464], [4.266, 1.364, 6.765], [8.49, 2.088, 7.134], [3.159, 6.142, 6.109], [2.283, 10.496, 5.793], [5.184, 10.125, 10.27], [9.307, 4.87, 13.792], [0.496, 2.196, 10.165], [5.382, 5.73, 10.834], [9.384, 10.019, 6.754], [2.674, 8.983, 6.307], [4.204, 9.258, 6.884], [2.622, 1.268, 6.777], [8.585, 3.684, 6.79], [8.774, 4.814, 7.971], [2.877, 6.382, 7.696], [1.794, 1.247, 9.882], [6.706, 0.15, 6.558], [2.934, 7.616, 5.425], [1.292, 8.655, 7.139], [1.396, 5.51, 12.385], [8.154, 0.487, 7.285], [1.854, 2.555, 6.199], [8.423, 8.761, 10.974], [3.222, 4.719, 9.619], [4.954, 5.754, 13.489], [5.227, 3.237, 10.464], [9.471, 7.399, 7.357], [9.278, 1.436, 15.768], [7.084, 4.106, 6.2], [8.856, 5.432, 11.187], [10.131, 1.849, 11.506], [6.024, 9.02, 11.092], [3.024, 1.902, 10.645], [10.009, 3.853, 5.944], [5.543, 4.683, 8.347], [2.821, 10.12, 12.742], [10.162, 7.415, 11.644], [8.634, 7.068, 10.985], [5.36, 8.52, 13.679], [2.562, 9.445, 11.319], [2.164, 1.002, 8.337], [4.431, 2.2, 11.409], [2.068, 5.464, 8.76], [9.046, 2.965, 11.843], [5.347, 0.876, 11.266], [7.102, 7.003, 12.206], [8.352, 6.4, 7.989], [6.032, 5.204, 6.873], [10.206, 9.215, 9.13], [9.442, 3.224, 22.808], [1.936, 10.085, 22.189], [9.329, 7.097, 19.221], [7.537, 3.743, 17.297], [0.948, 8.154, 14.097], [5.948, 0.16, 16.012], [3.378, 8.485, 22.638], [6.783, 6.082, 15.573], [7.725, 4.257, 20.877], [7.707, 8.19, 19.413], [10.02, 8.568, 24.453], [5.964, 3.541, 21.54], [1.966, 1.49, 24.114], [3.147, 1.448, 22.451], [8.16, 4.558, 15.536], [5.0, 5.501, 21.617], [4.844, 5.351, 15.469], [4.196, 3.267, 22.604], [8.753, 1.305, 22.603], [0.383, 10.192, 20.513], [3.079, 6.513, 15.399], [6.877, 4.641, 23.348], [5.938, 10.328, 21.615], [2.255, 1.626, 20.592], [9.832, 6.918, 22.567], [7.279, 7.631, 24.379], [6.004, 6.505, 23.428], [4.598, 8.407, 16.75], [9.947, 10.06, 22.313], [1.571, 3.44, 22.314], [2.047, 8.536, 24.268], [8.648, 9.82, 20.252], [5.922, 9.523, 19.793], [0.693, 6.811, 24.028], [1.79, 6.7, 22.329], [5.346, 3.459, 15.575], [4.751, 5.738, 19.521], [2.496, 4.88, 20.525], [1.959, 4.915, 24.337], [3.875, 2.023, 19.223], [10.044, 1.708, 20.987], [7.218, 8.891, 17.659], [5.318, 9.947, 17.85], [2.212, 2.98, 18.434], [8.786, 5.128, 22.569], [4.109, 2.644, 12.892], [0.968, 3.271, 20.305], [10.089, 3.332, 18.748], [1.138, 6.48, 20.053], [3.09, 5.061, 22.629], [0.578, 3.273, 24.008], [1.926, 3.997, 15.403], [8.449, 8.428, 22.974], [9.962, 1.308, 24.296], [2.937, 7.146, 17.376], [10.337, 5.023, 20.748], [0.049, 0.451, 18.748], [7.446, 10.221, 22.972], [0.924, 3.916, 17.11], [9.983, 5.099, 24.349], [3.32, 7.165, 19.431], [5.463, 8.276, 22.191], [7.548, 6.911, 21.936], [4.41, 5.585, 17.492], [4.008, 6.651, 23.689], [4.374, 10.409, 22.876], [7.105, 1.747, 21.499], [4.732, 1.381, 20.935], [6.481, 2.07, 16.43], [6.551, 6.488, 19.238], [1.835, 8.605, 16.739], [0.754, 10.158, 23.902], [6.812, 8.562, 15.482], [8.209, 2.498, 15.024], [8.59, 1.503, 19.19], [0.94, 5.944, 14.439], [1.089, 8.442, 20.145], [5.049, 3.711, 19.715], [7.015, 4.425, 12.702], [2.727, 0.496, 15.32], [5.739, 1.539, 18.232], [2.314, 2.105, 13.968], [8.526, 5.061, 18.98], [9.822, 5.083, 16.404], [1.394, 5.805, 18.079], [1.523, 0.192, 17.11], [10.083, 9.59, 13.142], [0.168, 2.15, 16.237], [3.484, 0.239, 18.345], [8.306, 1.123, 17.051], [3.108, 8.887, 14.584], [0.457, 1.45, 12.829]]}, "run_times": ["melt and quench of 2 cells with the learned potential PET-MAD, 64 runs (164 atoms): 2,331 to 5,099 s each on 4 vCPUs (AMD EPYC, Intel Xeon).", "r²SCAN relaxation in VASP, 128 runs (164 atoms): 930 to 4,250 s each on 16 vCPUs (AMD EPYC, Intel Xeon).", "HSE06 single point in VASP, 4 runs (164 atoms): 1,273 to 1,551 s each on 16 vCPUs (AMD EPYC)."]}